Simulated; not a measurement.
{"formula": "InSb3S6", "space_group": "P2_1/m", "property": "vacancy", "of": {"defect": "In vacancy", "charge": 0}, "method": {"name": "r²SCAN+rVV10 supercell, relaxed in a fixed cell", "program": "dft", "known_error": "In 25 pure metals the vacancy's energy was 0.3 eV from the measured one on average and up to 1.1 eV off, and five vacancies other than O's in compounds with a gap were 0.2 to 1.1 eV too low; no alloy or metallic compound was checked, and of magnetic compounds only two oxides, whose O vacancies were 0.3 and 0.9 eV too high."}, "notes": ["Only the neutral defect was calculated, though in a crystal with a gap a charged one may cost less.", "The values leave out spin–orbit coupling.", "The remaining notes are on the crystal's structure and ground state.", "The gap in r²SCAN+rVV10 is typically 20 to 30% too narrow, by our tests."], "values": {"formation_energy_with_its_atom_put_in_its_element_eV": null, "element_as": null, "change_of_net_moment_muB": null}, "structure": {"cell": {"a": 12.281, "b": 3.746, "c": 12.401, "beta": 104.09}, "sites": [["In", "2e", 0.055, 0.25, 0.2737], ["Sb", "2e", 0.2428, 0.25, 0.5917], ["Sb", "2e", 0.5589, 0.25, 0.1437], ["Sb", "2e", 0.8386, 0.25, 0.9449], ["S", "2e", 0.0228, 0.25, 0.8869], ["S", "2e", 0.2344, 0.25, 0.1989], ["S", "2e", 0.2786, 0.25, 0.8033], ["S", "2e", 0.5981, 0.25, 0.9575], ["S", "2e", 0.6254, 0.25, 0.4225], ["S", "2e", 0.9477, 0.25, 0.5994]], "relaxed_in": "r²SCAN+rVV10", "starting_structure": "a calculated one from the Alexandria database"}, "ground_state": {"method": "r²SCAN+rVV10", "program": "dft", "energy_above_hull_meV_per_atom": 104, "magnetic_order": "none"}, "notes_on_the_results": {"notes": ["Its energy isn't settled. Of the 40 atoms over 5.1 Å away, it moves 40 by more than the 0.5 Å that is allowed. The largest such move is S's 1.54 Å, so the supercell may be too small for it, or the crystal unstable. The crystal itself has a lower form, into which the defect lets it relax. With the atom put back, the supercell of 60 atoms relaxes to 26 meV per atom under the crystal, or 1.59 eV in all. There S has moved furthest, by 1.57 Å, and to within 0.1 Å the space group is P2_1/m. In a supercell of 60 atoms that repeats every 11.2 Å, the calculation gave 3.72 eV for the vacancy, against fcc In (space group Fm-3m). The vacancy is set against the supercell relaxed without it, which lies 1.59 eV under the undistorted crystal. The cell's net moment changed by 1.00 μB. A lone vacancy's energy in this crystal may be very different, so nothing here counts as a value. A learned potential (PET-OMat) gave DFT its first guess."]}, "run_times": {"this_property": ["The learned potential PET-OMat, relaxations of a supercell with a vacancy (59 atoms, 1 defect position): 2.3 min on 16 vCPUs (AMD EPYC).", "r²SCAN+rVV10 relaxation in a fixed cell, 5 runs (4 k-points): from 49 s (59 atoms, 11 steps) to 3.1 min (60 atoms, 28 steps) on 16 vCPUs (Intel Xeon), summing to 9.5 min.", "r²SCAN+rVV10 single point, 10 runs: from 8 s (20 atoms, 36 k-points) to 2.2 min (59 atoms, 12 k-points, spin-polarised) on 16 vCPUs (Intel Xeon), summing to 7.6 min.", "r²SCAN+rVV10 single point (20 atoms, 12 k-points): 8 s on 4 vCPUs (Intel Xeon).", "Together these used 5.2 vCPU-hours.", "Its runs, timed or not, include those on the perfect crystal, but not any shared ones behind its element's energy."]}}